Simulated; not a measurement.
{"formula": "AgPd(IO3)3", "space_group": "P-1", "property": "an insulator's gap by self-consistent GW, with excitons in the screening", "method": {"name": "QSGW with the vertex, starting from the crystal as relaxed in r²SCAN", "program": "VASP 6.6.1; our DFT code", "as_run": ["QSGW with the vertex, by VASP on top of our DFT code's G₀W₀, on the structure that r²SCAN relaxed in our DFT code, without spin–orbit coupling or phonons. Starting from HSE06, the levels and orbitals are iterated in both G and the screening, first plainly and then with the attraction between electrons and holes in the screening."], "in_general": "Quasiparticle self-consistent GW, with a vertex that adds the attraction between electrons and holes to its screening, and so removes most of plain QSGW's excess. A like method missed measured gaps by 0.3 eV on average over 101 crystals (Großmann and colleagues, 2025). Spin–orbit coupling and phonons, which both narrow gaps, are left out. Our DFT code calculates the first step and VASP the further cycles. Our own scripts extrapolate the first step in plane waves and k-points, add the cycles' change, corrected for their coarse mesh, and interpolate onto denser bands.", "caveats": ["The vertex's step is from 2 k-points, with 96 filled bands and 52 empty ones. The numerical error is about ±0.47 eV, its largest part from the vertex's bands and cycles."]}, "notes": ["QSGW with the vertex, by VASP on top of our DFT code's G₀W₀, on the structure that r²SCAN relaxed in our DFT code, without spin–orbit coupling or phonons. Starting from HSE06, the levels and orbitals are iterated in both G and the screening, first plainly and then with the attraction between electrons and holes in the screening.", "The attraction between electrons and holes makes the electrons screen more strongly, and that is what narrows the gap."], "structure": {"cell": {"a": 7.385, "b": 8.078, "c": 8.519, "alpha": 63.18, "beta": 76.7, "gamma": 82.74}, "sites": [["Ag", "2i", 0.3085, 0.164, 0.1635], ["Pd", "1a", 0, 0, 0], ["Pd", "1b", 0, 0, 0.5], ["I", "2i", 0.2588, 0.6448, 0.7632], ["I", "2i", 0.2815, 0.2054, 0.5992], ["I", "2i", 0.3045, 0.7114, 0.2145], ["O", "2i", 0.0817, 0.2222, 0.7703], ["O", "2i", 0.107, 0.861, 0.7236], ["O", "2i", 0.137, 0.2272, 0.438], ["O", "2i", 0.2198, 0.56, 0.0018], ["O", "2i", 0.2724, 0.9329, 0.014], ["O", "2i", 0.3253, 0.4466, 0.5065], ["O", "2i", 0.3319, 0.828, 0.3469], ["O", "2i", 0.4512, 0.3282, 0.8649], ["O", "2i", 0.4781, 0.764, 0.6874]], "relaxed_in": "r²SCAN", "starting_structure": "a measured one from the Crystallography Open Database"}, "values": {"band_gap_by_QSGW_with_the_vertex_in_eV": null, "least_direct_gap_by_QSGW_with_the_vertex_in_eV": null}, "notes_on_the_results": {"notes": ["Band gap by QSGW with the vertex: not settled. It is roughly 4.0 eV, but the error is too large to count it.", "Between the two edge states HSE06 gives a gap of 3.31 eV, one step of GW from it gives 4.22, QSGW gives 4.70 and QSGW with the vertex gives 4.03.", "Spin–orbit coupling narrows r²SCAN's gap by 0.06 eV, which isn't included."]}, "run_times": {"this_calculation": ["Our DFT code, G₀W₀@HSE06 quasiparticle energies with their ground state (28 atoms, 2×2×2 k-mesh, 1,144 bands, 100 eV screening cutoff): 3.6 min on 16 vCPUs (Intel Xeon).", "Our DFT code, G₀W₀@HSE06 quasiparticle energies with their ground state (28 atoms, 12 k-points, 1,144 bands, 100 eV screening cutoff): 67 s on 60 vCPUs (AMD EPYC).", "Our DFT code, G₀W₀@r²SCAN quasiparticle energies with their ground state, 2 runs (28 atoms, 2 k-points): 23 s (1,144 bands, 100 eV screening cutoff) and 49 s (1,220 bands, 105 eV screening cutoff) on 4 vCPUs (AMD EPYC).", "Our DFT code, G₀W₀@r²SCAN quasiparticle energies with their ground state (28 atoms, 2 k-points, 2,265 bands, 165 eV screening cutoff): 41 s on 16 vCPUs (AMD EPYC).", "Our DFT code, G₀W₀@r²SCAN quasiparticle energies with their ground state (28 atoms, 2 k-points, 4,342 bands, 260 eV screening cutoff): 82 s on 60 vCPUs (AMD EPYC).", "Our DFT code, r²SCAN single point with band energies, 2 runs (28 atoms, 3×3×3 k-mesh): 8 s (bands at 1 k-point) and 9 s (bands at 5 k-points) on 16 vCPUs (AMD EPYC).", "Our DFT code, r²SCAN+SOC single point with band energies (28 atoms, 3×3×3 k-mesh, with a search for the band edges over many further k-points): 51 s on 16 vCPUs (AMD EPYC)."]}}